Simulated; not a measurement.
{"formula": "PtVS4", "space_group": "P1", "property": "band gap and magnetic moments under pressure", "method": {"name": "r²SCAN+rVV10, from cells of slightly less and more volume with the shape and atoms relaxed, at 0 K", "program": "dft", "known_error": "In our tests of r²SCAN on nine mostly stiff crystals without moments, the gap's dE/d ln V was on average 1.0 eV from the measured one and its dE/dP 7 meV per GPa, though a soft crystal's error per GPa can be many times that, and those tests say nothing of a magnet's slopes."}, "notes": ["Its molecules, chains or layers are only weakly bound to one another, so the modulus, and any slope per GPa, is rough.", "The slopes leave out spin–orbit coupling, which can change them.", "The remaining notes are on the crystal's structure and ground state.", "Without a U, the gap in r²SCAN+rVV10 of a compound with moments on an open d shell can be several times too narrow.", "r²SCAN+rVV10 can choose the wrong magnetic order, or give one to a crystal that really has none."], "caution": "The crystal's structure or ground state is in some doubt; see the notes after the results.", "values": {"gap_slope_with_pressure_meV_per_GPa": -87.3, "gap_slope_with_log_volume_eV": 2.87, "least_direct_gap_slope_with_log_volume_eV": 3.1, "log_moment_slope_with_log_volume": 0.21, "hydrostatic_bulk_modulus_GPa": 32.9}, "structure": {"cell": {"a": 3.425, "b": 5.812, "c": 6.084, "alpha": 99.03, "beta": 105.39, "gamma": 92.63}, "sites": [["Pt", "1a", 0, 0, 0], ["V", "1a", 0.4147, 0.4601, 0.0148], ["S", "1a", 0.0854, 0.37, 0.2649], ["S", "1a", 0.3919, 0.1149, 0.7592], ["S", "1a", 0.5953, 0.8617, 0.2221], ["S", "1a", 0.8592, 0.6146, 0.787]], "relaxed_in": "r²SCAN+rVV10", "starting_structure": "a calculated one from the Alexandria database"}, "ground_state": {"method": "r²SCAN+rVV10", "program": "dft", "energy_above_hull_meV_per_atom": 73, "band_gap_eV": 0.36, "band_gap_with_spin_orbit_eV": 0.35, "magnetic_order": "antiferromagnetic", "kind_of_order_is_decided_in_this_method": false}, "notes_on_the_results": {"notes": ["With 1% less and more volume (steps of 0.01 in ln V), and the shape and atoms relaxed, in the same magnetic order, the pressure changes by +0.35 and −0.31 GPa, which is a bulk modulus of 32.9 GPa. Each 1% of volume changes a by 0.10%, b by 0.12% and c by 0.72%, and the angles too.", "The r²SCAN+rVV10 gap changes by −29 meV when squeezed and by +28 meV when stretched, so dE/d ln V is 2.87 eV and dE/dP is −87.3 meV per GPa.", "The least direct gap changes by −32 meV when squeezed and by +30 meV when stretched, so its dE/d ln V is 3.10 eV and its dE/dP is −94.4 meV per GPa.", "The integral of the spin density's size, which is 0.26 μB per atom, changes by −0.22% when squeezed and by +0.21% when stretched, so d ln m/d ln V is 0.21.", "The remaining notes are on the crystal's structure and ground state.", "The magnetic order is undecided, since the lowest states are too close to rank with confidence.", "The gap depends on the order: in r²SCAN+rVV10 and on the same k-points, another state, with a net moment of 1.0 μB per formula unit, has a gap that is 0.19 eV narrower."]}, "run_times": {"this_property": ["r²SCAN+rVV10 relaxation in a fixed cell, 9 runs (12 atoms, 176 k-points, spin-polarised): from 18 s (1 step) to 86 s (6 steps) on 16 vCPUs (AMD EPYC), summing to 7.3 min.", "r²SCAN+rVV10 single point with band energies, 3 runs (12 atoms, 176 k-points, bands at 76 k-points, spin-polarised): 21 to 24 s each on 16 vCPUs (AMD EPYC), summing to 67 s.", "Together these used 2.3 vCPU-hours."]}}